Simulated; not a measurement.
{"series": "Ions by the loss of CF3 from M(CF3)Cl3, in the gas", "what_changes": "the central atom, M", "about": "These values are gathered from the members' own records, and the series may have further members that aren't given here. A pair of members is compared in the methods that have both. The methods disagree on it if two put it in opposite orders, each by more than any stated margin, and it's otherwise too close to tell if one is within that margin. Signs are counted likewise. A percentage is null where the mean size is within the margin. Agreement between methods doesn't show that they're right.", "quantities": [{"quantity": "the threshold at 0 K of dissociative attachment, with the electron on what is lost, in eV", "methods_and_checks": ["A threshold is the least energy that an electron has to bring for the parts at rest, with no barrier or resonance calculated, and a negative one means that the step gives out energy. Single points in PySCF, in a triple-zeta basis with diffuse functions (quadruple zeta for CCSD(T)), on ωB97X-D3(BJ) structures, with a shared spin–orbit shift and, unless the value is vertical, zero-point energy. A member may never have been made. Each ion has the lowest form that any start reached. Other isomers weren't searched for, and may lie lower. Thresholds of attachment aren't checked against measurements."], "members": [{"member": "e⁻ + Ti(CF3)Cl3 → TiCl3 + CF3⁻", "ωB97M-V": 0.05, "PBE0-D3(BJ)": 0.35, "r²SCAN-D4": 0.61, "B2GP-PLYP-D3(BJ)": 0.44}, {"member": "e⁻ + Zr(CF3)Cl3 → ZrCl3 + CF3⁻", "ωB97M-V": 0.99, "PBE0-D3(BJ)": 1.16, "r²SCAN-D4": 1.15, "B2GP-PLYP-D3(BJ)": 1.13}, {"member": "e⁻ + Hf(CF3)Cl3 → HfCl3 + CF3⁻", "ωB97M-V": 1.39, "PBE0-D3(BJ)": 1.51, "r²SCAN-D4": 1.48, "B2GP-PLYP-D3(BJ)": 1.48}, {"member": "e⁻ + V(CF3)Cl3 → VCl3 + CF3⁻", "ωB97M-V": -0.33, "PBE0-D3(BJ)": -0.03, "r²SCAN-D4": 0.31, "B2GP-PLYP-D3(BJ)": 0.1}, {"member": "e⁻ + Si(CF3)Cl3 → SiCl3 + CF3⁻", "ωB97M-V": 1.88, "PBE0-D3(BJ)": 1.87, "r²SCAN-D4": 1.78, "B2GP-PLYP-D3(BJ)": 1.87, "CCSD(T)": 1.91}], "agreement": {"margin": 0.05, "all methods": {"on_each_member's_sign": {"agree": 3, "disagree": 1, "too_close_to_tell": 1}, "on_each_pair's_order": {"agree": 10, "disagree": 0}}, "PBE0-D3(BJ) against ωB97M-V": {"on_each_member's_sign": {"agree": 3, "disagree": 0, "too_close_to_tell": 2}, "on_each_pair's_order": {"agree": 10, "disagree": 0}, "mean_difference": 0.176, "mean_absolute_difference_as_percent_of_the_mean_size": 19.4, "mean_absolute_difference_in_changes_between_members_as_percent_of_their_mean_size": 13.9}, "r²SCAN-D4 against ωB97M-V": {"on_each_member's_sign": {"agree": 3, "disagree": 1, "too_close_to_tell": 1}, "on_each_pair's_order": {"agree": 10, "disagree": 0}, "mean_difference": 0.27, "mean_absolute_difference_as_percent_of_the_mean_size": 33.4, "mean_absolute_difference_in_changes_between_members_as_percent_of_their_mean_size": 33.9}, "B2GP-PLYP-D3(BJ) against ωB97M-V": {"on_each_member's_sign": {"agree": 3, "disagree": 1, "too_close_to_tell": 1}, "on_each_pair's_order": {"agree": 10, "disagree": 0}, "mean_difference": 0.208, "mean_absolute_difference_as_percent_of_the_mean_size": 22.8, "mean_absolute_difference_in_changes_between_members_as_percent_of_their_mean_size": 20.5}}}, {"quantity": "the threshold at 0 K of dissociative ionisation, in eV", "methods_and_checks": ["A threshold is the least energy that an electron has to bring for the parts at rest, with no barrier or resonance calculated, and a negative one means that the step gives out energy. Single points in PySCF, in a triple-zeta basis with diffuse functions (quadruple zeta for CCSD(T)), on ωB97X-D3(BJ) structures, with a shared spin–orbit shift and, unless the value is vertical, zero-point energy. A member may never have been made. Each ion has the lowest form that any start reached. Other isomers weren't searched for, and may lie lower. The check that follows covers only the members that are marked as within it. On 16 measured thresholds of dissociative ionisation (of halomethanes, three hydrides and three carbonyls), ωB97M-V is off by a mean of 0.25 eV (2.1%), which passes the limit of 3% that was set beforehand, as do its trends."], "members": [{"member": "e⁻ + Ti(CF3)Cl3 → TiCl3⁺ + CF3 + 2 e⁻", "ωB97M-V": 11.07, "PBE0-D3(BJ)": 10.82, "r²SCAN-D4": 10.78, "B2GP-PLYP-D3(BJ)": 10.85}, {"member": "e⁻ + Zr(CF3)Cl3 → ZrCl3⁺ + CF3 + 2 e⁻", "ωB97M-V": 10.71, "PBE0-D3(BJ)": 10.47, "r²SCAN-D4": 10.43, "B2GP-PLYP-D3(BJ)": 10.61}, {"member": "e⁻ + Hf(CF3)Cl3 → HfCl3⁺ + CF3 + 2 e⁻", "ωB97M-V": 11.01, "PBE0-D3(BJ)": 10.76, "r²SCAN-D4": 10.76, "B2GP-PLYP-D3(BJ)": 10.89}, {"member": "e⁻ + Si(CF3)Cl3 → SiCl3⁺ + CF3 + 2 e⁻", "ωB97M-V": 11.47, "PBE0-D3(BJ)": 11.32, "r²SCAN-D4": 11.26, "B2GP-PLYP-D3(BJ)": 11.35, "CCSD(T)": 11.5}], "agreement": {"margin": 0.05, "all methods": {"on_each_member's_sign": {"agree": 4, "disagree": 0}, "on_each_pair's_order": {"agree": 5, "disagree": 0, "too_close_to_tell": 1}}, "PBE0-D3(BJ) against ωB97M-V": {"on_each_member's_sign": {"agree": 4, "disagree": 0}, "on_each_pair's_order": {"agree": 6, "disagree": 0}, "mean_difference": -0.223, "mean_absolute_difference_as_percent_of_the_mean_size": 2.0, "mean_absolute_difference_in_changes_between_members_as_percent_of_their_mean_size": 13.2}, "r²SCAN-D4 against ωB97M-V": {"on_each_member's_sign": {"agree": 4, "disagree": 0}, "on_each_pair's_order": {"agree": 5, "disagree": 0, "too_close_to_tell": 1}, "mean_difference": -0.258, "mean_absolute_difference_as_percent_of_the_mean_size": 2.3, "mean_absolute_difference_in_changes_between_members_as_percent_of_their_mean_size": 11.5}, "B2GP-PLYP-D3(BJ) against ωB97M-V": {"on_each_member's_sign": {"agree": 4, "disagree": 0}, "on_each_pair's_order": {"agree": 5, "disagree": 0, "too_close_to_tell": 1}, "mean_difference": -0.14, "mean_absolute_difference_as_percent_of_the_mean_size": 1.3, "mean_absolute_difference_in_changes_between_members_as_percent_of_their_mean_size": 15.4}}}, {"quantity": "the threshold at 0 K of dissociative attachment, with the electron on what remains, in eV", "methods_and_checks": ["A threshold is the least energy that an electron has to bring for the parts at rest, with no barrier or resonance calculated, and a negative one means that the step gives out energy. Single points in PySCF, in a triple-zeta basis with diffuse functions (quadruple zeta for CCSD(T)), on ωB97X-D3(BJ) structures, with a shared spin–orbit shift and, unless the value is vertical, zero-point energy. A member may never have been made. Each ion has the lowest form that any start reached. Other isomers weren't searched for, and may lie lower. Thresholds of attachment aren't checked against measurements."], "members": [{"member": "e⁻ + Ti(CF3)Cl3 → TiCl3⁻ + CF3", "ωB97M-V": -0.29, "PBE0-D3(BJ)": -0.19, "r²SCAN-D4": 0.27, "B2GP-PLYP-D3(BJ)": 0.09}, {"member": "e⁻ + Zr(CF3)Cl3 → ZrCl3⁻ + CF3", "note": "The methods disagree on the spin of ZrCl3⁻: the triplet is lower in PBE0-D3(BJ), by up to 0.02 eV. The relaxed ZrCl3⁻ is taken as the singlet in every method. In the reference determinant of B2GP-PLYP-D3(BJ), ZrCl3⁻ is a mixture of spins (⟨S²⟩ is 0.62, against 0.00 for a pure singlet), which makes B2GP-PLYP-D3(BJ) less sure.", "ωB97M-V": 1.41, "PBE0-D3(BJ)": 1.37, "r²SCAN-D4": 1.38, "B2GP-PLYP-D3(BJ)": 1.48}, {"member": "e⁻ + Hf(CF3)Cl3 → HfCl3⁻ + CF3", "ωB97M-V": 1.89, "PBE0-D3(BJ)": 1.81, "r²SCAN-D4": 1.88, "B2GP-PLYP-D3(BJ)": 1.81}, {"member": "e⁻ + Si(CF3)Cl3 → SiCl3⁻ + CF3", "ωB97M-V": 0.69, "PBE0-D3(BJ)": 0.58, "r²SCAN-D4": 0.6, "B2GP-PLYP-D3(BJ)": 0.67, "CCSD(T)": 0.76}], "agreement": {"margin": 0.05, "all methods": {"on_each_member's_sign": {"agree": 3, "disagree": 1}, "on_each_pair's_order": {"agree": 6, "disagree": 0}}, "PBE0-D3(BJ) against ωB97M-V": {"on_each_member's_sign": {"agree": 4, "disagree": 0}, "on_each_pair's_order": {"agree": 6, "disagree": 0}, "mean_difference": -0.0325, "mean_absolute_difference_as_percent_of_the_mean_size": 7.7, "mean_absolute_difference_in_changes_between_members_as_percent_of_their_mean_size": 9.2}, "r²SCAN-D4 against ωB97M-V": {"on_each_member's_sign": {"agree": 3, "disagree": 1}, "on_each_pair's_order": {"agree": 6, "disagree": 0}, "mean_difference": 0.108, "mean_absolute_difference_as_percent_of_the_mean_size": 16.1, "mean_absolute_difference_in_changes_between_members_as_percent_of_their_mean_size": 27.1}, "B2GP-PLYP-D3(BJ) against ωB97M-V": {"on_each_member's_sign": {"agree": 3, "disagree": 1}, "on_each_pair's_order": {"agree": 6, "disagree": 0}, "mean_difference": 0.0875, "mean_absolute_difference_as_percent_of_the_mean_size": 12.9, "mean_absolute_difference_in_changes_between_members_as_percent_of_their_mean_size": 20.2}}}]}